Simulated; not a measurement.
{"material": "amorphous Fe₆₂B₃₁C₇", "nominal_atomic_percent": {"B": 31.0, "C": 7.0, "Fe": 62.0}, "how_its_cells_were_made": "The learned potential PET-OMat-S 1.0 cooled 4 melts of about 100 atoms (starting temperature 2300 to 2400 K) at 62 to 67 K/ps, with its pressure corrected to DFT's, to 45% of their starting temperature, and then to 300 K in a few ps. VASP, in r²SCAN at one k-point, with collinear spin from a ferromagnetic start, then relaxed each glass's atoms and volume at 0 K. So fast a quench leaves more disorder than a real glass has, and the composition may really crystallise or unmix.", "cell": "Number 4 of 4. One cell's values scatter about the glass's.", "atoms_in_the_cell": {"B": 32, "C": 7, "Fe": 64}, "structure": {"method": "A learned potential's quench, relaxed in r²SCAN by VASP.", "cubic_cell_side_angstrom": 9.864, "positions_angstrom": {"B": [[9.66, 5.37, 2.93], [8.62, 8.5, 9.58], [8.75, 6.94, 2.79], [3.84, 0.03, 8.13], [2.61, 2.86, 6.38], [4.52, 5.24, 6.07], [7.21, 3.7, 3.47], [6.71, 2.65, 6.5], [3.99, 6.74, 6.98], [6.09, 9.77, 0.67], [9.39, 2.07, 7.47], [0.38, 2.54, 1.45], [2.36, 3.86, 9.5], [9.79, 4.6, 4.71], [0.65, 6.69, 6.89], [4.43, 2.24, 1.63], [7.96, 9.5, 5.07], [7.52, 4.13, 7.16], [3.79, 8.46, 5.15], [9.18, 3.86, 7.8], [0.7, 1.04, 0.66], [1.59, 3.16, 2.64], [1.06, 6.66, 0.53], [2.22, 0.17, 1.31], [3.0, 4.24, 5.37], [7.35, 6.63, 5.69], [7.6, 9.86, 3.45], [7.13, 8.34, 6.09], [1.76, 8.86, 2.59], [2.27, 6.52, 7.62], [5.6, 8.31, 3.22], [5.3, 9.28, 9.02]], "C": [[1.54, 0.93, 4.78], [6.39, 3.87, 9.74], [0.98, 9.41, 7.62], [7.27, 2.59, 2.4], [4.84, 1.43, 4.36], [3.89, 6.63, 1.0], [6.25, 4.94, 3.48]], "Fe": [[8.6, 1.14, 1.91], [0.25, 8.93, 1.04], [1.79, 4.95, 3.71], [6.42, 4.54, 5.47], [8.43, 3.57, 0.74], [5.59, 3.91, 7.83], [4.99, 8.2, 1.31], [8.78, 5.48, 6.47], [9.53, 8.88, 3.4], [6.63, 7.65, 9.48], [3.54, 7.25, 3.16], [3.52, 0.71, 5.75], [7.58, 8.66, 1.69], [7.76, 0.75, 6.74], [2.56, 8.06, 0.91], [5.22, 8.71, 7.0], [5.75, 9.59, 4.87], [3.54, 2.63, 3.41], [0.44, 5.35, 8.73], [6.06, 6.33, 7.36], [2.63, 6.48, 5.41], [9.38, 1.05, 4.64], [4.41, 4.9, 3.96], [1.12, 4.55, 6.44], [8.36, 7.41, 7.79], [1.34, 2.81, 4.74], [1.82, 8.93, 4.61], [6.92, 1.86, 4.5], [4.14, 0.61, 0.36], [5.44, 1.35, 7.68], [0.89, 4.6, 1.22], [2.04, 0.17, 9.1], [0.77, 7.81, 8.69], [3.25, 4.59, 7.6], [7.69, 2.52, 8.46], [3.67, 9.83, 3.1], [3.97, 7.71, 8.87], [7.63, 5.2, 8.98], [8.03, 5.47, 4.06], [5.35, 5.65, 0.09], [6.37, 1.99, 0.6], [3.31, 4.72, 1.72], [0.18, 6.72, 4.78], [3.07, 2.15, 8.2], [5.3, 7.01, 5.02], [1.2, 1.2, 6.71], [2.68, 5.85, 9.55], [9.28, 3.29, 3.13], [2.43, 2.28, 1.0], [5.87, 0.79, 2.55], [1.01, 6.93, 2.49], [9.51, 0.38, 8.69], [4.4, 3.34, 9.75], [8.88, 6.63, 0.6], [1.19, 1.05, 2.86], [4.66, 2.88, 5.76], [6.54, 6.5, 2.24], [0.56, 2.72, 9.14], [7.45, 7.85, 4.09], [2.57, 8.55, 6.97], [8.74, 3.07, 5.78], [5.74, 3.93, 1.89], [9.63, 8.71, 6.23], [7.24, 0.08, 8.93]]}}, "density": {"method": "The volume that VASP's r²SCAN gave after the learned potential's quench.", "known_error": "Against 31 measured amorphous metals it was 3% high on average, and its root-mean-square error in a change was 9%.", "g_per_cm3": 6.93}}